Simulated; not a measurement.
{"formula": "AgCr5S8", "space_group": "P2_1/m", "property": "surface energy and band edges", "of": {"face": "(0 0 1)", "termination": "Ag, with 2 S at 1.61 Å beneath it as cut"}, "method": {"name": "r²SCAN on a slab, with HSE06 for the band edges that are marked so", "program": "dft", "known_error": "Magnets with a gap are untested, and on ten faces of other crystals ionisation energies were on average 0.8 eV too low in r²SCAN and 0.4 eV off in HSE06, and up to 1.7 and 1.1 too low."}, "notes": ["The slab was started in the crystal's magnetic order, and no other was tried at the face.", "The moments are sizes, for each element's outermost atoms, however deep those lie. Each is within a sphere whose radius is about 0.4 of its atom's shortest bond, so a change in that bond at the face changes the value by that alone.", "The cut breaks 4.8 Ag–S (2.41 Å) bonds per nm², for the two new faces together.", "The slab's atoms weren't shaken in DFT, so any distortion that orders the orbitals at the face may have been missed. In our tests with a U on six faces whose ions have a choice of orbitals, shaking lowered two surface energies, by 12 and 23%.", "The slab is bare and stoichiometric. A learned potential (PET-OMat) chose its cut and starting positions, from which r²SCAN relaxed it, with its middle held. A reconstruction may have been missed.", "The remaining notes are on the crystal's structure and ground state.", "r²SCAN can choose the wrong magnetic order, or give one to a crystal that really has none."], "caution": "The crystal's structure or ground state is in some doubt; see the notes after the results.", "values": {"surface_energy_J_per_m2": 0.42, "ionisation_energy_eV": 4.65, "electron_affinity_eV": 3.94, "ionisation_energy_hse06_eV": 5.01, "electron_affinity_hse06_eV": 3.67, "gap_at_face_eV": 0.7, "tensile_surface_stress_averaged_over_directions_N_per_m": -0.1, "outer_atoms_move_out_from_slab_middle_A": {"Ag": -0.17}, "moment_within_spheres_of_topmost_atoms_μB": {"Cr": 2.61}, "their_moment_within_spheres_in_the_crystal_μB": {"Cr": 2.62}}, "structure": {"cell": {"a": 5.951, "b": 6.94, "c": 12.467, "beta": 97.01}, "sites": [["Ag", "2e", 0.3515, 0.25, 0.5308], ["Cr", "2a", 0, 0, 0], ["Cr", "2e", 0.4584, 0.25, 0.7799], ["Cr", "2e", 0.5441, 0.25, 0.2221], ["Cr", "4f", 0.0788, 0.502, 0.2346], ["S", "2e", 0.1291, 0.25, 0.8859], ["S", "2e", 0.2587, 0.25, 0.3374], ["S", "2e", 0.7428, 0.25, 0.6597], ["S", "2e", 0.8708, 0.25, 0.115], ["S", "4f", 0.2512, -0.0006, 0.6764], ["S", "4f", 0.3582, 0.0008, 0.1116]], "relaxed_in": "r²SCAN", "starting_structure": "a calculated one from the Materials Project", "slab": {"atoms": 112, "thickness_A": 24.7, "surface_cell": {"a": 6.94, "b": 11.9, "gamma": 90.0}}}, "ground_state": {"method": "r²SCAN", "program": "dft", "energy_above_hull_meV_per_atom": 22, "magnetic_order": "antiferromagnetic", "kind_of_order_is_decided_in_this_method": false}, "notes_on_the_results": {"notes": ["The remaining notes are on the crystal's structure and ground state.", "The magnetic order is undecided, since the lowest states are too close to rank with confidence.", "Against the structure on which the magnetic orders were first compared, the lowest one's relaxation strains the crystal by up to 1.2% and shifts atoms by up to 0.10 Å.", "Without a U, the gap in r²SCAN of a compound with moments on an open d shell can be several times too narrow."]}, "run_times": {"this_property": ["The learned potential PET-OMat, first guess at the structure, which DFT may not use (56 atoms): 14 s on 4 vCPUs (AMD EPYC).", "The learned potential PET-OMat, screening and relaxations of candidate slabs, 5 runs: from 7 s (at most 96 atoms) to 12 min (at most 200 atoms, 12 faces) on 16 vCPUs (AMD EPYC), summing to 17 min.", "r²SCAN relaxation in a fixed cell, 7 runs (spin-polarised, cell with vacuum): from 26 s (56 atoms, 8 k-points, 5 steps) to 7.0 min (112 atoms, 18 k-points, 5 steps) on 16 vCPUs (AMD EPYC), summing to 17 min.", "r²SCAN single point, 12 runs (spin-polarised): from 16 s (56 atoms, 6 k-points, cell with vacuum) to 7.3 min (112 atoms, 40 k-points, cell with vacuum) on 16 vCPUs, summing to 28 min.", "r²SCAN single point with band energies, 5 runs (spin-polarised): from 20 s (56 atoms, 12 k-points, bands at 1 k-point) to 10 min (112 atoms, 40 k-points, bands at 14 k-points, cell with vacuum) on 16 vCPUs (AMD EPYC), summing to 23 min.", "HSE06 single point with band energies (56 atoms, 4 k-points, bands at 2 k-points, spin-polarised): 74 s on 32 vCPUs (AMD EPYC).", "HSE06 single point, 3 runs (spin-polarised, cell with vacuum): from 7.9 min (56 atoms, 6 k-points) to 17 min (112 atoms, 3 k-points) on 16 vCPUs (AMD EPYC), summing to 33 min.", "Together these used 32 vCPU-hours.", "These runs were for 3 cuts of its faces together."]}}